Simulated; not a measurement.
{"formula": "Cs3CePu2Te6", "space_group": "C2/m", "property": "orbital make-up of the electronic states", "method": {"name": "r²SCAN+rVV10, with Löwdin's projections of the states", "program": "our DFT code", "known_error": "In our tests on 61 crystals, our DFT code and VASP agreed within 0.05 eV on a centre and 1 point on a share nine times in ten, but another choice of orbitals often changes a share by 10 to 60% of itself, and typically moves a centre by 0.1 eV, or by 0.3 for an early metal's d and 0.7 for a metal's p."}, "notes": ["Our DFT code projects the states on free atoms' orbitals, made orthogonal by Löwdin's method, and our own script averages over energy, so counts and shares are approximate.", "A shell's centre is the mean energy of the middle 80% of its filled states, over all its element's atoms, and its marks are the means around their 10% and 90% points. Its count includes its share of the bonds, so a formally empty shell has one too.", "Energies are from the valence-band top, and states are counted down to −12 eV, or −17 for Cs 5p, Ce 5d, Pu 6d, Te 5s and Te 5p. A shell may have gaps between its marks, so its centre is a mean and needn't be a level. Weight in a distant band can pull a mark far out, and the centre too.", "In reality the 5f states of Pu are much changed by spin–orbit coupling and by correlation, which are left out, so their figures are only a rough guide.", "The shares of the highest filled and the lowest empty state are means over any states that are degenerate with them. Those within 0.3 eV can differ, since a flatter band nearby can outweigh that state.", "The rest of the states lies in shells that aren't named, such as most elements' outer s, or in no orbital, as between the atoms. Most metals' empty p shells aren't projected on, so their neighbours' counts and shares take in part of that weight.", "The empty d shell of Cs isn't projected on, so the other atoms' shares take in part of that weight.", "The d shells of Ce and Pu are wide enough to take in part of the neighbours' states, so their weight in the filled states can be too high.", "These states are calculated without spin–orbit coupling, which would split Ce 4f, Cs 5p and Te 5p.", "The remaining notes are on the crystal's structure and ground state.", "r²SCAN leaves the 4f electron of trivalent Ce at the Fermi level, which can make an insulator a metal. A partly filled 4f shell has several states in r²SCAN, and a calculation can end in one that is up to 0.1 eV per atom above the lowest.", "A partly filled 5f shell has several states in r²SCAN, and a calculation can end in one that is up to 0.1 eV per atom above the lowest, with another gap and another ranking of the magnetic orders.", "Beside the open 4f shell of trivalent Ce, Eu or Yb, the gap in r²SCAN+rVV10 usually opens at the 4f levels, and was 4 to 8 times too narrow in our tests on five oxides.", "r²SCAN+rVV10 can choose the wrong magnetic order, or give one to a crystal that really has none."], "caution": "The crystal's structure or ground state is in some doubt; see the notes after the results.", "values": {"filled_shells": {"Cs 5p": {"electrons_per_atom": 6.0, "centre_eV": -9.17, "lower_mark_eV": -9.6, "upper_mark_eV": -9.0}, "Ce 5d": {"electrons_per_atom": 1.7, "centre_eV": null, "lower_mark_eV": null, "upper_mark_eV": -1.5}, "Ce 4f": {"electrons_per_atom": 1.2, "centre_eV": -0.14, "lower_mark_eV": -1.4, "upper_mark_eV": 0.0}, "Pu 6d": {"electrons_per_atom": 2.0, "centre_eV": null, "lower_mark_eV": null, "upper_mark_eV": -1.7}, "Pu 5f": {"electrons_per_atom": 5.3, "centre_eV": -1.05, "lower_mark_eV": -2.0, "upper_mark_eV": -0.5}, "Te 5s": {"electrons_per_atom": 1.7, "centre_eV": -10.6, "lower_mark_eV": -10.9, "upper_mark_eV": -9.6}, "Te 5p": {"electrons_per_atom": 4.7, "centre_eV": -2.07, "lower_mark_eV": -3.1, "upper_mark_eV": -1.2}}, "shares_within_0.3_eV_of_the_valence_band_top_percent": {"Ce 4f": 95, "Te 5p": 2, "Pu 5f": 2}, "shares_within_0.3_eV_of_the_conduction_band_bottom_percent": {"Pu 5f": 86, "Te 5p": 6, "Ce 4f": 2, "Pu 6d": 1, "Ce 5d": 1, "the rest": 2}, "shares_of_the_highest_filled_state_percent": {"Ce 4f": 99}, "shares_of_the_lowest_empty_state_percent": {"Pu 5f": 97, "Ce 5d": 2, "Pu 6d": 1}, "other_spins_edge_below_the_valence_band_top_eV": 0.83, "other_spins_edge_above_the_conduction_band_bottom_eV": 0.95, "top_and_bottom_have_opposite_spins": false}, "structure": {"cell": {"a": 8.089, "b": 13.893, "c": 9.212, "beta": 106.93}, "sites": [["Cs", "2a", 0, 0, 0], ["Cs", "4g", 0, 0.3351, 0], ["Ce", "2d", 0, 0.5, 0.5], ["Pu", "4h", 0, 0.1668, 0.5], ["Te", "4i", 0.2275, 0, 0.6932], ["Te", "8j", 0.2332, 0.3312, 0.6945]], "relaxed_in": "r²SCAN+rVV10", "starting_structure": "a calculated one from the Alexandria database"}, "ground_state": {"method": "r²SCAN+rVV10", "program": "our DFT code", "energy_above_hull_meV_per_atom": 0, "magnetic_order": "ferromagnetic", "kind_of_order_is_decided_in_this_method": false}, "notes_on_the_results": {"notes": ["Part of Ce 5d lies far down, among the s bands, which pull its lower mark down to −9.0 eV, and can pull its centre too, which comes out at −2.78 eV, so neither is given as a value.", "Part of Pu 6d lies far down, among the s bands, which pull its lower mark down to −10.6 eV, and can pull its centre too, which comes out at −3.58 eV, so neither is given as a value.", "The highest energy at which Cs 5p holds most of the states is −8.79 eV, and the next band begins 5.05 eV above that.", "The remaining notes are on the crystal's structure and ground state.", "The ground state's moments on plutonium are the spins alone, without the orbital moments that spin–orbit coupling brings. The real moments on plutonium, and their order, may be quite different, or they may vanish.", "The magnetic order is undecided, since the runs disagree on how the lowest states rank.", "The magnetic order is in doubt, since the runs that ranked the orders may have filled the orbitals differently.", "An earlier run with moments ended about 16 meV per atom below the ground state that is given, in a state of the electrons that the final runs didn't find again. So the crystal's energy is probably too high by about that, and the differences between its magnetic orders are in doubt."]}, "run_times": {"this_property": ["Our DFT code, r²SCAN+rVV10 single point with density of states (12 atoms, 100 k-points, 448-point k-mesh for the density of states, spin-polarised): 14 min on 16 vCPUs (AMD EPYC)."]}}